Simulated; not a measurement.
{"formula": "Hf6Pt7Al16", "space_group": "Fm-3m", "property": "plasma frequency and Fermi velocity", "method": {"name": "r²SCAN", "program": "The DFT code and BoltzTraP2 26.3.1", "known_error": "In our tests on 28 metals, its plasma frequencies missed the measured ones by 13% in the median and were mostly too high, most of all in the magnets Fe and FeSn, at 1.7 and 2.6 times the measured."}, "notes": ["BoltzTraP2 interpolated the bands from 120 irreducible k-points. The sums over the Fermi surface are at 300 K, without spin–orbit coupling. The plasma frequency is Drude's, unscreened. All electrons are taken to have one mean free path λ, which isn't calculated. Correlations that make electrons heavier are left out."], "values": {"plasma_frequency_eV": 2.81, "rms_fermi_velocity_1e5_m_per_s": 4.2, "resistivity_times_mean_free_path_1e-16_ohm_m2": 30.8}, "structure": {"cell": {"a": 12.305}, "sites": [["Hf", "24e", 0.3182, 0, 0], ["Pt", "4a", 0, 0, 0], ["Pt", "24d", 0, 0.25, 0.25], ["Al", "32f", 0.1201, 0.1201, 0.1201], ["Al", "32f", 0.3348, 0.3348, 0.3348]], "relaxed_in": "r²SCAN", "starting_structure": "a calculated one from the Materials Project"}, "ground_state": {"method": "r²SCAN", "program": "dft", "energy_above_hull_meV_per_atom": 0, "magnetic_order": "none"}, "notes_on_the_results": {"notes": ["On their own k-mesh, these sums have 0.28 states per eV and atom at the Fermi level."]}, "run_times": {"this_property": ["r²SCAN single point with band energies, 7 runs (29 atoms, 5×5×5 k-mesh): from 12 s (bands at 16 k-points) to 62 s (bands at 320 k-points) on 16 vCPUs (AMD EPYC), summing to 4.4 min.", "BoltzTraP2, band interpolation and Boltzmann transport, 4 runs (29 atoms, 6 bands): from 4 s (56 irreducible k-points) to 6 s (29 irreducible k-points) on 4 vCPUs (AMD EPYC), summing to 20 s.", "Together these used 72 vCPU-minutes."]}}